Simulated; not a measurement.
{"formula": "Na4Mg3H10", "space_group": "I4/mmm", "property": "refractive index and optical absorption", "method": {"name": "r²SCAN by independent particles, moved to HSE06's gap, without excitons, local fields, phonons or spin–orbit coupling", "program": "dft", "known_error": "In our tests on 54 crystals with direct gaps over 1.2 eV, it missed the refractive index measured below the gap by 3% on average, while Abbe numbers were about a quarter too high, and absorption near the edge was often only half the measured."}, "notes": ["Coordinates of k are in the reciprocal axes of the conventional cell.", "The remaining notes are on the crystal's structure and ground state.", "The gap in r²SCAN is typically 20 to 30% too narrow, by our tests."], "values": {"refractive_index_at_long_wavelengths": 1.75, "electronic_permittivity": 3.06, "refractive_index_at_589_nm": 1.8, "refractive_index_at_589_nm_by_polarisation": {"across c": 1.8, "along c": 1.79}, "birefringence_at_long_wavelengths": 0.007, "birefringence_at_589_nm": 0.007, "abbe_number": 23, "onset_of_direct_absorption_at_1_per_μm_eV": 4.83, "onset_above_band_gap_eV": 0.8, "onset_of_direct_absorption_at_10_per_μm_eV": 5.8, "direct_absorption_at_589_nm_per_μm": 0, "efficiency_of_an_ideal_solar_cell_0.5_μm_thick_by_direct_absorption_percent": 0.0}, "structure": {"cell": {"a": 3.81, "c": 27.282}, "sites": [["Na", "4e", 0, 0, 0.2951], ["Na", "4e", 0, 0, 0.4303], ["Mg", "2a", 0, 0, 0], ["Mg", "4e", 0, 0, 0.1413], ["H", "4c", 0, 0.5, 0], ["H", "4e", 0, 0, 0.0704], ["H", "4e", 0, 0, 0.2129], ["H", "8g", 0, 0.5, 0.1402]], "relaxed_in": "r²SCAN", "starting_structure": "a calculated one from the Alexandria database"}, "ground_state": {"method": "r²SCAN", "program": "dft", "energy_above_hull_meV_per_atom": 17, "magnetic_order": "none"}, "notes_on_the_results": {"notes": ["Every transition is moved up by 0.41 eV, which makes the least direct gap 4.25 eV, as in HSE06. The band gap in HSE06 is 4.02 eV, and without phonons nothing is absorbed between the two.", "The transition across r²SCAN's least direct gap, at a point near k = (0.49, 0, 0.01), is weak: its Kane energy 2|p|²/m is 0.12 eV, as a mean over polarisations (0.00 across c and 0.37 along c). The first transition at that point whose mean Kane energy is 1 eV or more lies 2.10 eV higher.", "Direct absorption that is under 1 per μm, but can still matter in a thick piece, begins at the least direct gap of 4.25 eV.", "Some polarisation reaches 1 per μm at 4.77 eV, and at 4.97 eV all of them do, a spread of 0.20 eV. By axis, it is first reached at 4.97 eV across c and 4.77 eV along c.", "Up to 11 eV, the mean ε₂, smoothed by 0.1 eV, has a peak of 8.0 at 6.6 eV.", "The onsets share the error of HSE06's gap. In our tests on crystals other than halides to which it gave 4 to 6 eV, HSE06 missed 14 measured band gaps by 0.4 eV on average, nearly always too narrow, and 28 edges of absorption by as much, either way."]}, "run_times": {"this_property": ["HSE06 single point with band energies (17 atoms, 25 k-points, bands at 7 k-points): 8 s on 16 vCPUs (Intel Xeon).", "r²SCAN single point with independent-particle optics (17 atoms, 81 k-points, 84 bands, k·p interpolation between the k-points): 65 s on 4 vCPUs (Intel Xeon).", "r²SCAN single point with independent-particle optics (17 atoms, 81 k-points, 1 k-point for the optics, 28 empty bands): 8 s on 4 vCPUs (AMD EPYC).", "Together these used 7.0 vCPU-minutes."]}}